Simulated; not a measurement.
{"step": "BBB* → B2* + B*", "face": "Mo(110)", "about": "Part of a survey of atoms and small clusters of C, B, Si and P, some with N or O, which a precursor or co-reactant might leave in the thermal atomic layer deposition of Mo on itself. The slab was cut from the crystal at rev-vdW-DF2's lattice (a = 3.149 Å), and is 6.7 Å thick, with its lowest 50% of atoms held. In rev-vdW-DF2's tests of this slab with Cl, CO and an adatom, a finer k-mesh than the energies' moved an energy of adsorption by up to 0.03 eV (1.5%), a wider cell (where the site was the same) by 0.02 eV (0.8%), and more held layers by 0.02 eV (0.9%), where the percentages are of those energies' mean size. ", "method": "Plane-wave PAW DFT in our DFT code. rev-vdW-DF2 made the structures and vibrations, from starts that learned potentials proposed, and r²SCAN+rVV10, optB88-vdW and RPBE are single points on those structures. optB88-vdW is close kin to rev-vdW-DF2, so their agreement shows little, and RPBE has no dispersion, so it binds large fragments too weakly. A star marks what is adsorbed. Each fragment is alone in its cell on a clean face, where a film that grows is crowded and rough. Energies are electronic, with no zero-point energy unless they say so. The slab is Mo64, with its lowest 32 atoms held, in a cell of 1.12 nm² by 22.5 Å, with a dipole correction. Its k-mesh is 2×2 shifted for structures and 3×3 for energies, which are extrapolated from a Gaussian smearing of 0.2 eV. Each energy had a search for lower electronic states. rev-vdW-DF2's also tested for a magnet, and the other methods have spin only where it found one. Wavenumbers are with the slab held still, so by the reduced mass the stretch of a bond to one of its atoms is too low, by up to about half where that atom is much the lighter. Reactants and products are each at their lowest found, and apart, from runs that aren't among those timed here. Atoms count as bonded within 1.22 times the sum of their covalent radii plus 0.1 Å, and hollows of different stacking aren't told apart.", "search": "The learned potential PET-MAD began 18 scans and 40 guesses with the bonds half made, and refined the lowest, which it also tried at 24 other places. Another learned potential climbed from 32 copies of the lowest tops. DFT tried 1 of the lowest paths, and a lower one may exist. Moves between sites and conformers are taken to be faster than the step. One calculator jumped between all these structures, which is the likely cause of any warning on its trajectory's energy.", "known_errors": ["Against 15 barriers of small molecules on Ru, Rh, Ir and NiAl, derived from measurements (three are those of functionals that match molecular beams, one of them RPBE), the mean absolute error was 0.41 eV (46% of the mean size) in rev-vdW-DF2, 0.50 (55%) in r²SCAN+rVV10, 0.35 (39%) in optB88-vdW and 0.16 (18%) in RPBE. On average rev-vdW-DF2 put the 7 from the gas 0.56 eV (77%) too low, the 5 splittings on the surface 0.29 eV (31%) too low and the 3 recombinations 0.28 eV (22%) too high. In rev-vdW-DF2, 29 differences between them of over 0.2 eV (0.87 on average) were 58% off, and 86% had the right sign. So rev-vdW-DF2 missed our pass mark (0.2 eV and 25%, with differences under 50% off and 85% right in sign). RPBE met it. Trends between faces are barely tested. No measured case had a halogen, a precursor or a large ligand, or was on Mo or a silicide.", "No measured case had B, Si, P, a bare cluster or a C–C scission, and the error in an energy of formation grows with each atom.", "A random 162 steps were searched again on PET-MAD alone, about three times as hard and from another seed. In rev-vdW-DF2 its top was over 0.1 eV lower (about 14% of a typical barrier) in 24, and that much higher in 11. Only 10 of the lower ones were converged saddles that lead to the products, and those were at most 0.5 eV lower.", "As a test of the program alone, VASP made r²SCAN+rVV10 single points on the same structures for 1099 steps of smaller fragments without spin. Its barriers differed from our DFT code's by a mean 0.004 eV (0.6% of their mean size), and by at most 0.03."], "outcome": "The top is a saddle that was converged on DFT's forces, with a negative curvature along its mode. DFT relaxations from its two sides gave the structures before and after it. Those could stop at 0.05 eV/Å, so either may be a shelf and no true minimum.", "top_above_the_reactants_eV": {"rev-vdW-DF2": 1.25, "r²SCAN+rVV10": 1.27, "optB88-vdW": 1.27, "RPBE": 1.25, "range": "0.02 eV, 2% of their mean size (0.02 eV without RPBE)"}, "reaction_energy_eV": {"rev-vdW-DF2": 0.69, "r²SCAN+rVV10": 0.67, "optB88-vdW": 0.65, "RPBE": 0.67, "range": "0.04 eV, 6% of their mean size (0.04 eV without RPBE)", "signs": "agree"}, "rates": {"about": "By transition-state theory, at kT/h over the highest in free energy of the top and the two sides, with no tunnelling, diffusion or count of equivalent paths. Where two fragments meet, a constant is per site, and is to be multiplied by both coverages. The adsorbate's atoms vibrate harmonically on a rigid slab, with imaginary modes and those under 50 cm⁻¹ raised to that, which understates the entropy of what is loosely bound.", "°C": [200, 300, 400], "forward": {"rev-vdW-DF2_zero_point_change_to_the_top_eV": -0.06, "rev-vdW-DF2_prefactor_over_the_top_at_300_°C_per_s": "1.1e+13", "log10_rate_constant_per_s": {"rev-vdW-DF2": [0.3, 2.6, 4.2], "r²SCAN+rVV10": [0.1, 2.4, 4.0], "optB88-vdW": [0.1, 2.4, 4.0], "RPBE": [0.3, 2.5, 4.1], "range": [0.2, 0.2, 0.2], "range_without_RPBE": [0.2, 0.2, 0.2]}}, "backward": {"rev-vdW-DF2_zero_point_change_to_the_top_eV": -0.05, "rev-vdW-DF2_prefactor_over_the_top_at_300_°C_per_s": "9.1e+12", "log10_rate_constant_per_s": {"rev-vdW-DF2": [7.5, 8.5, 9.2], "r²SCAN+rVV10": [7.0, 8.1, 8.8], "optB88-vdW": [6.8, 8.0, 8.7], "RPBE": [7.3, 8.3, 9.0], "range": [0.7, 0.5, 0.5], "range_without_RPBE": [0.7, 0.5, 0.5]}}}, "in_rev-vdW-DF2": {"apart": {"BBB*": "B to 4 Mo; B to 3 Mo (×2)", "B*": "B to 4 Mo", "B2*": "B to 3 Mo (×2)"}, "along_the_path": {"before": {"eV_against_the_top_on_the_structures_mesh": -0.17, "parting_B1–B2_Å": 1.79, "bonded": "B to 3 Mo (×2); B to 4 Mo"}, "top": {"eV_against_the_top_on_the_structures_mesh": 0.0, "parting_B1–B2_Å": 2.34, "bonded": "B to 3 Mo (×2); B to 4 Mo"}, "after": {"eV_against_the_top_on_the_structures_mesh": -0.45, "parting_B1–B2_Å": 3.44, "bonded": "B to 4 Mo; B to 3 Mo (×2)"}}, "at_the_top": {"bonds_to_the_slab_Å": {"B1–Mo(s)": [2.09, 2.21, 2.22], "B2–Mo(s)": [2.18, 2.2, 2.36, 2.59], "B3–Mo(s)": [2.12, 2.15, 2.32]}, "own_bonds_Å": {"B2–B3": 1.76}, "bader_charge_e": -1.55, "bader_charges_e": {"B1": -0.58, "B2": -0.43, "B3": -0.55}, "work_function_eV": {"clean": 4.84, "with_it": 5.12}, "d_band_centre_of_the_bonded_atoms_when_clean_eV": -0.21, "largest_move_of_a_slab_atom_Å": 0.27, "wavenumbers_cm-1": "127i 277 399 448 468 484 540 561 654", "structure_Å": "B1 0.00 0.00 1.38; B2 0.58 -2.27 1.27; B3 0.83 -4.00 1.42; Mo(s) -1.32 -0.96 0.08; Mo(s) 1.58 -0.76 0.02; Mo(s) 0.48 1.72 0.09; Mo(s) -0.67 -3.50 -0.03; Mo(s) 2.34 -3.31 0.10; Mo(s) 0.55 -5.92 0.14"}}, "run_times": ["a search for a fragment's poses with the learned potential PET-MAD (67 atoms): 169 s on 16 vCPUs (AMD EPYC).", "a search for a step's saddles with the learned potential PET-MAD (67 atoms): 243 s on 16 vCPUs (AMD EPYC).", "rev-vdW-DF2 search for a saddle and its ends in our DFT code, with the learned potential PET-MAD choosing the steps (67 atoms): 647 s on 16 vCPUs (Intel Xeon).", "rev-vdW-DF2 relaxation of a slab in our DFT code (64 atoms): 29 s on 16 vCPUs (AMD EPYC).", "rev-vdW-DF2 single point on a slab in our DFT code, with a search for lower electronic states, 3 runs (64 to 67 atoms): 19 to 247 s each on 16 vCPUs (AMD EPYC).", "r²SCAN+rVV10 single point on a slab in our DFT code, with a search for lower electronic states, 2 runs (64 to 67 atoms): 123 to 267 s each on 16 vCPUs (AMD EPYC, Intel Xeon).", "optB88-vdW single point on a slab in our DFT code, with a search for lower electronic states, 2 runs (64 to 67 atoms): 37 to 188 s each on 16 vCPUs (AMD EPYC, Intel Xeon).", "RPBE single point on a slab in our DFT code, with a search for lower electronic states, 2 runs (64 to 67 atoms): 32 to 71 s each on 16 vCPUs (AMD EPYC, Intel Xeon).", "searches for saddles and their ends with a learned potential, and not DFT (67 atoms): 13 s on one shared H100.", "rev-vdW-DF2 force constants of an adsorbate by finite differences in our DFT code (67 atoms): 282 s on 16 vCPUs (AMD EPYC)."]}